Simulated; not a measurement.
{"formula": "BaMnO3", "space_group": "P6_3cm", "property": "band gap and magnetic moments under pressure", "method": {"name": "r²SCAN+U (U = 1.7 eV on Mn), from cells of slightly less and more volume with the shape and atoms relaxed, at 0 K", "program": "dft", "known_error": "In our tests of r²SCAN on nine mostly stiff crystals without moments, the gap's dE/d ln V was on average 1.0 eV from the measured one and its dE/dP 7 meV per GPa, though a soft crystal's error per GPa can be many times that, and those tests say nothing of a magnet's slopes."}, "notes": ["The remaining notes are on the crystal's structure and ground state.", "In our tests on oxides, the gap in r²SCAN with a U missed measured ones by 0.5 eV on average, and was about as often too wide as too narrow.", "r²SCAN+U can choose the wrong magnetic order, or give one to a crystal that really has none."], "caution": "Some of these results are doubtful; see the notes after them.", "values": {"gap_slope_with_pressure_meV_per_GPa": 3.2, "gap_slope_with_log_volume_eV": -0.24, "least_direct_gap_slope_with_log_volume_eV": -0.24, "log_moment_slope_with_log_volume": 0.31, "hydrostatic_bulk_modulus_GPa": 75.0}, "structure": {"cell": {"a": 9.906, "c": 4.868}, "sites": [["Ba", "6c", 0.3338, 0, 0], ["Mn", "2a", 0, 0, 0.1895], ["Mn", "4b", "1/3", "2/3", 0.2933], ["O", "6c", 0.1477, 0, 0.4375], ["O", "12d", 0.1856, 0.5188, 0.5448]], "relaxed_in": "r²SCAN+U (U = 1.7 eV on Mn)", "starting_structure": "a measured one from the Crystallography Open Database"}, "ground_state": {"method": "r²SCAN+U", "program": "dft", "energy_above_hull_meV_per_atom": 0, "band_gap_eV": 2.87, "magnetic_order": "antiferromagnetic"}, "notes_on_the_results": {"notes": ["With 2% less and more volume (steps of 0.02 in ln V), and the shape and atoms relaxed, in the same magnetic order, the pressure changes by +1.57 and −1.43 GPa, which is a bulk modulus of 75.0 GPa. Each 1% of volume changes a by 0.34% and c by 0.33%.", "The r²SCAN+U gap changes by +2 meV when squeezed and by −8 meV when stretched, so dE/d ln V is −0.24 eV and dE/dP is 3.2 meV per GPa. The two sides differ, so that slope is rough.", "The gap stays direct, so the least direct gap has nearly the same slope.", "The integral of the spin density's size, which is 0.65 μB per atom, changes by −0.62% when squeezed and by +0.61% when stretched, so d ln m/d ln V is 0.31.", "A slope of under 1 eV in the volume is within the method's error, so even its sign is unsure."]}, "run_times": {"this_property": ["r²SCAN+U relaxation in a fixed cell, 5 runs (30 atoms, 128 k-points, spin-polarised): from 47 s (1 step) to 2.7 min (6 steps) on 16 vCPUs (AMD EPYC), summing to 9.2 min.", "r²SCAN+U single point with band energies, 3 runs (30 atoms, 128 k-points, bands at 33 k-points, spin-polarised): 59 to 77 s each on 16 vCPUs (AMD EPYC), summing to 3.5 min.", "Together these used 3.4 vCPU-hours."]}}